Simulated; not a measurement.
{"formula": "La5CuBi3", "space_group": "P6_3/mcm", "property": "orbital make-up of the electronic states", "method": {"name": "r²SCAN+rVV10, with Löwdin's projections of the states", "program": "our DFT code", "known_error": "In our tests on 61 crystals, our DFT code and VASP agreed within 0.05 eV on a centre and 1 point on a share nine times in ten, but another choice of orbitals often changes a share by 10 to 60% of itself, and typically moves a centre by 0.1 eV, or by 0.3 for an early metal's d and 0.7 for a metal's p."}, "notes": ["Our DFT code projects the states on free atoms' orbitals, made orthogonal by Löwdin's method, and our own script averages over energy, so counts and shares are approximate.", "A shell's centre is the mean energy of the middle 80% of its filled states, over all its element's atoms, and its marks are the means around their 10% and 90% points. Its count includes its share of the bonds, so a formally empty shell has one too.", "Energies are from the Fermi level, and states are counted down to −12 eV, or −17 for La 5d, Bi 6s and Bi 6p. A shell may have gaps between its marks, so its centre is a mean and needn't be a level. Weight in a distant band can pull a mark far out, and the centre too.", "Densities of states are of both spins, and are converged to about 5%, except beside narrow peaks and in dips. Those at the Fermi level are averaged over about 0.1 eV, so beside a steep edge they take in its tail.", "The rest of the states lies in shells that aren't named, such as most elements' outer s, or in no orbital, as between the atoms. Most metals' empty p shells aren't projected on, so their neighbours' counts and shares take in part of that weight.", "The d shell of La is wide enough to take in part of the neighbours' states, so its weight in the filled states and at the Fermi level can be too high.", "The f shell of La is empty in the free atom, so its count is mixed in from other states, and its weight in the filled states and at the Fermi level depends much on the projection.", "These states are calculated without spin–orbit coupling, which would split Bi 6p."], "caution": "The crystal's structure or ground state is in some doubt; see the notes after the results.", "structure": {"cell": {"a": 9.789, "c": 6.744}, "sites": [["La", "4d", "1/3", "2/3", 0], ["La", "6g", 0.2552, 0, 0.25], ["Cu", "2b", 0, 0, 0], ["Bi", "6g", 0.6157, 0, 0.25]], "relaxed_in": "r²SCAN+rVV10", "starting_structure": "a calculated one from the Materials Project"}, "values": {"filled_shells": {"La 5d": {"electrons_per_atom": 2.2, "centre_eV": -1.78, "lower_mark_eV": null, "upper_mark_eV": -0.2}, "La 4f": {"electrons_per_atom": 0.1, "centre_eV": -1.6, "lower_mark_eV": -3.6, "upper_mark_eV": -0.1}, "Cu 3d": {"electrons_per_atom": 9.7, "centre_eV": -3.19, "lower_mark_eV": -3.5, "upper_mark_eV": -2.7}, "Bi 6s": {"electrons_per_atom": 1.6, "centre_eV": -10.83, "lower_mark_eV": -11.1, "upper_mark_eV": -10.4}, "Bi 6p": {"electrons_per_atom": 3.6, "centre_eV": -2.4, "lower_mark_eV": -3.5, "upper_mark_eV": -1.5}}, "states_at_the_fermi_level_per_eV_per_atom": 0.79, "mean_states_per_eV_per_atom_in_ranges_from_the_fermi_level": {"−1.5 to 0 eV": 0.49, "−0.3 to 0 eV": 0.9, "0 to 0.3 eV": 0.91, "0 to 1.5 eV": 1.03}, "shares_at_the_fermi_level_percent": {"La 5d": 80, "La 4f": 7, "Bi 6p": 4, "Cu 3d": 1, "the rest": 8}, "states_at_the_fermi_level_per_eV_per_atom_of_its_element": {"La 5d": 1.14, "La 4f": 0.098, "Cu 3d": 0.065, "Bi 6s": 0.01, "Bi 6p": 0.093}}, "ground_state": {"method": "r²SCAN+rVV10", "program": "our DFT code", "energy_above_hull_meV_per_atom": 29, "magnetic_order": "ferromagnetic"}, "notes_on_the_results": {"notes": ["Part of La 5d lies far down, among the s bands, which pull its lower mark down to −5.3 eV, so that isn't given as a value.", "Within 1.5 eV of the Fermi level the density of states, per eV and atom and averaged over about 0.1 eV, is highest (1.97) at the upper end of that range. Within 1.5 eV of the Fermi level it is lowest (0.10) at −1.10 eV.", "The remaining notes are on the crystal's structure and ground state.", "DFT often gives a metal weak moments that the real one lacks, so this one's may not be real."]}, "run_times": {"this_property": ["Our DFT code, r²SCAN+rVV10 single point with density of states, 2 runs (18 atoms, 640-point k-mesh for the density of states, spin-polarised): 3.0 min (392 k-points) and 7.7 min (150 k-points) on 16 vCPUs (AMD EPYC)."]}}